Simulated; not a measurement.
{"formula": "CrGePO", "space_group": "P4/nmm", "property": "relaxed structure and formation energy", "method": {"name": "r²SCAN", "program": "dft", "known_error": "On magnetic metals in our tests, it missed measured formation enthalpies by 0.08 eV per atom and volumes by 2% on average. Its competing phases and elements may have used any of our builds. Put on one zero, their energies agreed within 0.13 meV per atom in nine of ten, but about one magnetic run in fifty ended in another state."}, "notes": ["The hull is built from a list of measured and predicted phases of these elements, in the same method. Most of those were relaxed by a learned potential and then loosely by DFT, which in a few left the potential's cell as it was.", "In our tests the cohesive energies of 22 transition metals missed by 0.4 eV per atom on average, and a compound carries its elements' errors in proportion.", "The states at the Fermi level are averaged over about 0.1 eV.", "Our list of phases has no other structure of this formula, so none was compared.", "r²SCAN can give a metal moments that are too large, or that the real one lacks, and can choose the wrong order."], "caution": "Some of these results are doubtful; see the notes after them.", "values": {"formation_energy_eV_per_atom": -0.675, "energy_above_hull_meV_per_atom": 459, "cohesive_energy_eV_per_atom": 4.07, "band_gap_eV": 0.0, "states_at_fermi_level_per_eV_per_atom": 0.16, "unenhanced_sommerfeld_coefficient_mJ_per_K2_per_mol_of_atoms": 0.38, "density_g_per_cm3": 4.12, "volume_Å3_per_atom": 17.27, "magnetic_order": "antiferromagnetic", "kind_of_order_is_decided_in_this_method": true, "net_moment_μB_per_formula_unit": 0.0, "dimensions_of_bonding": 3, "is_polar": false, "nearest_neighbours_Å": {"Cr–O": 2.07, "Ge–P": 2.41}, "neighbours": {"Cr": "4 O at 2.07 Å and 1 P at 2.62 Å [CrO₄P square pyramid]", "Ge": "4 P at 2.41 Å [GeP₄ tetrahedron, angles 106 to 117°]", "P": "4 Ge at 2.41 Å and 1 Cr at 2.62 Å", "O": "4 Cr at 2.07 Å"}, "shortest_distances_of_other_pairs_Å": {"Ge–Ge": 2.91, "Cr–Cr": 2.94}, "lowest_mixture_of_other_formulas": [{"formula": "Cr2O3", "space_group": "R-3c", "share_of_atoms": 0.417, "formation_energy_eV_per_atom": -2.435, "structure_is_from": "the Materials Project"}, {"formula": "CrP4", "space_group": "C2/c", "share_of_atoms": 0.278, "formation_energy_eV_per_atom": -0.315, "structure_is_from": "the Materials Project"}, {"formula": "Ge", "share_of_atoms": 0.25}, {"formula": "CrP", "space_group": "Pnma", "share_of_atoms": 0.056, "formation_energy_eV_per_atom": -0.571, "structure_is_from": "the Materials Project"}], "energy_above_that_mixture_meV_per_atom": 459}, "structure": {"origin_choice": 2, "cell": {"a": 4.115, "c": 8.16}, "sites": [["Cr", "2c", 0.25, 0.25, 0.5248], ["Ge", "2a", 0.75, 0.25, 0], ["P", "2c", 0.25, 0.25, 0.8459], ["O", "2b", 0.75, 0.25, 0.5]], "relaxed_in": "r²SCAN", "before_relaxation": {"source": "a calculated one from the Open Quantum Materials Database", "space_group": "P4/nmm", "origin_choice": 2, "cell": {"a": 4.164, "c": 8.048}, "sites": [["Cr", "2c", 0.25, 0.25, 0.4756], ["Ge", "2a", 0.75, 0.25, 0], ["P", "2c", 0.25, 0.25, 0.8396], ["O", "2b", 0.75, 0.25, 0.5]]}}, "notes_on_the_results": {"notes": ["DFT reaches this structure both by itself and after a learned potential has taken the relaxation's first steps. No distortion of lower symmetry was looked for, except any that an order of spins or orbitals brings, so the crystal may be unstable against one.", "The crystal's relaxation moved far from the starting structure.", "Through its 1 P and 4 O, Cr shares edges with 4 Cr, and corners with 4 Cr (Cr–O–Cr 169°) and 4 Ge. Through its 4 P, Ge shares edges with 4 Ge, and corners with 4 Cr and 4 Ge (Ge–P–Ge 117°).", "The formation energy is relative to antiferromagnetic bcc Cr, diamond Ge, black P (measured enthalpies usually start from red P or else from white P, which lies higher) and O₂ molecules.", "The relaxed crystal is itself among the listed phases, one from OQMD.", "In its magnetic order, a distortion strains the crystal by up to 0.3%, which is averaged out in the structure that is given.", "Its electrons could fill whole bands, but these overlap the next by at least 0.86 eV."]}, "run_times": {"relaxation_and_ground_state": ["The learned potential PET-OMat, first guess at the structure, which DFT may not use (8 atoms): 16 s on 4 vCPUs (AMD EPYC).", "r²SCAN single point, 10 runs (8 atoms): from 8 s (294 k-points, light settings) to 24 s (576 k-points, spin-polarised) on 4 vCPUs (AMD EPYC), summing to 2.2 min.", "r²SCAN single point, 11 runs (spin-polarised): from 7 s (16 atoms, 196 k-points, light settings) to 33 s (32 atoms, 144 k-points) on 16 vCPUs (AMD EPYC), summing to 3.3 min.", "r²SCAN relaxation, 8 runs (spin-polarised): from 11 s (8 atoms, 294 k-points, 7 steps) to 58 s (16 atoms, 288 k-points, 9 steps) on 16 vCPUs (AMD EPYC), summing to 3.9 min.", "r²SCAN relaxation (8 atoms, 100 k-points, spin-polarised, 8 steps): 21 s on 4 vCPUs (AMD EPYC).", "r²SCAN single point with band energies (32 atoms, 144 k-points, bands at 86 k-points, spin-polarised): 80 s on 16 vCPUs (AMD EPYC).", "Together these used 2.4 vCPU-hours."]}}